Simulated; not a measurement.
{"formula": "BaNd2CoS5", "space_group": "I4/mcm", "property": "surface energy and band edges", "of": {"face": "(1 0 1)", "termination": "half a plane of S, with Nd at 1.11 Å beneath it as cut"}, "method": {"name": "r²SCAN on a slab", "program": "our DFT code", "known_error": "Magnets with a gap are untested, and on ten faces of other crystals ionisation energies were on average 0.8 eV too low in r²SCAN and 0.4 eV off in HSE06, and up to 1.7 and 1.1 too low."}, "notes": ["The slab was started in the crystal's magnetic order, and no other was tried at the face.", "The band edges are the crystal's own, and leave out the face's states in the gap.", "The moments are sizes, for each element's outermost atoms, however deep those lie. Each is within a sphere whose radius is about 0.4 of its atom's shortest bond, so a change in that bond at the face changes the value by that alone.", "The cut leaves half of one plane on each side, and a face that ends in a whole plane can have very different values.", "The cut breaks 11.3 Nd–S (2.80 to 3.05 Å), 8.1 Ba–S (3.39 Å) and 1.6 Co–S (2.25 Å) bonds per nm², besides 1.6 Nd–Nd (3.63 Å) contacts, for the two new faces together.", "The slab's atoms weren't shaken in DFT, so any distortion that orders the orbitals at the face may have been missed. In our tests with a U on six faces whose ions have a choice of orbitals, shaking lowered two surface energies, by 12 and 23%.", "The band edges leave out the 4f levels of Nd, which may really lie in the gap and set the ionisation energy or the affinity.", "The slab is bare and stoichiometric. A learned potential (PET-OMat) chose its cut and starting positions, from which r²SCAN relaxed it, with its middle held. A reconstruction may have been missed.", "The remaining notes are on the crystal's structure and ground state.", "Nd is calculated as trivalent, with its 4f electrons held in the core, so their moment and levels are left out. Its PAW file is pslibrary's, regenerated with an added f projector that was set by agreement with VASP.", "r²SCAN can choose the wrong magnetic order, or give one to a crystal that really has none."], "caution": "The crystal's structure or ground state is in some doubt; see the notes after the results.", "structure": {"cell": {"a": 7.869, "c": 13.562}, "sites": [["Ba", "4a", 0, 0, 0.25], ["Nd", "8h", 0.163, 0.663, 0], ["Co", "4b", 0, 0.5, 0.25], ["S", "4c", 0, 0, 0], ["S", "16l", 0.1464, 0.6464, 0.3647]], "relaxed_in": "r²SCAN", "starting_structure": "a measured one from the Crystallography Open Database", "slab": {"atoms": 108, "thickness_A": 20.4, "surface_cell": {"a": 7.87, "b": 15.68, "gamma": 90.0}}}, "values": {"surface_energy_J_per_m2": 0.76, "ionisation_energy_eV": 5.61, "electron_affinity_eV": 4.54, "gap_at_face_eV": 0.76, "filled_surface_states_above_valence_top_eV": 0.32, "tensile_surface_stress_averaged_over_directions_N_per_m": 0.3, "outer_atoms_move_out_from_slab_middle_A": {"S": {"least": -0.3, "greatest": -0.08}}, "moment_within_spheres_of_topmost_atoms_μB": {"Co": 2.28}, "their_moment_within_spheres_in_the_crystal_μB": {"Co": 2.26}}, "ground_state": {"method": "r²SCAN", "program": "our DFT code", "energy_above_hull_meV_per_atom": 5, "magnetic_order_without_4f_moments": "antiferromagnetic"}, "notes_on_the_results": {"notes": ["A calculation of the band edges in HSE06 failed.", "Another cut of this face gives 0.8 J/m².", "The remaining notes are on the crystal's structure and ground state.", "Without a U, the gap in r²SCAN of a compound with moments on an open d shell can be several times too narrow."]}, "run_times": {"this_property": ["The learned potential PET-OMat, first guess at the structure, which DFT may not use (18 atoms): 12 s on 4 vCPUs (AMD EPYC).", "The learned potential PET-OMat, screening and relaxations of candidate slabs, 4 runs (at most 96 atoms): from 62 s (1 face) to 4.3 min (12 faces) on 16 vCPUs (AMD EPYC), summing to 8.1 min.", "Our DFT code, r²SCAN relaxation in a fixed cell, 8 runs (spin-polarised, cell with vacuum): from 69 s (36 atoms, 9 k-points, 5 steps) to 13 min (108 atoms, 6 k-points, 6 steps) on 16 vCPUs, summing to 51 min.", "Our DFT code, r²SCAN single point, 15 runs (spin-polarised): from 73 s (36 atoms, 40 k-points) to 14 min (108 atoms, 8 k-points, cell with vacuum) on 16 vCPUs, summing to 70 min.", "Our DFT code, r²SCAN single point, 3 runs (18 atoms, spin-polarised): from 83 s (36 k-points) to 2.2 min (80 k-points) on 4 vCPUs (Intel Xeon), summing to 5.1 min.", "Our DFT code, r²SCAN single point with band energies, 4 runs (spin-polarised, cell with vacuum): from 4.8 min (108 atoms, 3 k-points, bands at 10 k-points) to 29 min (108 atoms, 8 k-points, bands at 17 k-points) on 16 vCPUs, summing to 62 min.", "Our DFT code, r²SCAN single point with band energies (18 atoms, 16 k-points, bands at 1 k-point, spin-polarised): 31 s on 4 vCPUs (Intel Xeon).", "Our DFT code, HSE06 single point with band energies (18 atoms, 16 k-points, bands at 4 k-points, spin-polarised): 6.2 min on 16 vCPUs (Intel Xeon).", "Our DFT code, HSE06 single point (72 atoms, 2 k-points, spin-polarised, cell with vacuum): 3.1 h on 32 vCPUs (Intel Xeon).", "Our DFT code, HSE06 single point (36 atoms, 9 k-points, spin-polarised, cell with vacuum): 4.1 h on 16 vCPUs (Intel Xeon).", "Our DFT code, HSE06 single point, out of memory, 2 runs (72 atoms, spin-polarised, cell with vacuum): 19 s (4 k-points) and 90 s (6 k-points) on 16 vCPUs (Intel Xeon).", "Together these used 219 vCPU-hours.", "These runs were for 4 cuts of its faces together."]}}